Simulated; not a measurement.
{"formula": "Ca2MgAsN", "space_group": "P4/mmm", "property": "lattice thermal conductivity", "of": {"temperature_K": 300}, "method": {"name": "harmonic phonons by finite displacements in r²SCAN", "program": "Our DFT code for the forces and phonopy 4.13 for the interpolation, with our own scripts for the force constants and sums", "known_error": "In our tests of r²SCAN, 11 of 136 crystals with a measured structure had an imaginary mode, and in 7 crystals whose lowest mode was at 20i to 73i cm⁻¹, VASP's lay within 9 cm⁻¹ of it."}, "notes": ["The electrons are smeared by 0.15 eV, which weakens any anomaly that comes from the Fermi surface.", "In a metal an imaginary mode can depend on the functional: in our test on a compound without moments, one of about 70i cm⁻¹ in r²SCAN was a real 75 in PBEsol.", "The k-points can move a metal's low modes far: in our tests a denser mesh raised one by half in one metal, and made a large imaginary one real in another."], "caution": "Some of these results are doubtful; see the notes after them.", "values": {"conductivity_W_per_m_K": null}, "structure": {"cell": {"a": 4.79, "c": 4.173}, "sites": [["Ca", "2e", 0, 0.5, 0.5], ["Mg", "1a", 0, 0, 0], ["As", "1c", 0.5, 0.5, 0], ["N", "1b", 0, 0, 0.5]], "relaxed_in": "r²SCAN", "starting_structure": "a calculated one from the Alexandria database"}, "ground_state": {"method": "r²SCAN", "program": "our DFT code", "energy_above_hull_meV_per_atom": 40, "magnetic_order": "none"}, "notes_on_the_results": {"notes": ["No conductivity was calculated, since the Boltzmann equation needs every phonon to be real.", "The imaginary modes weren't calculated again with more k-points, although too few can make one where the bands are steep.", "There are imaginary modes at 3 of the 7 wavevectors that were calculated. The lowest calculated mode is 94i cm⁻¹ at A. It has 50% of its kinetic energy on Mg, 25% on Ca and 24% on As. Mg moves furthest. So the crystal, as calculated, would distort at 0 K, unless zero-point motion prevents it. Heat can make such a structure stable, which harmonic phonons can't show.", "The remaining notes are on the crystal's structure and ground state.", "The ground state's bands, in r²SCAN, touch or overlap only slightly, and that functional can close a real gap."]}, "run_times": {"this_property": ["Our DFT code, r²SCAN single point (5 atoms, 1,024 k-points): 13 s on 4 vCPUs (AMD EPYC).", "Our DFT code, r²SCAN single point, 25 runs: from 13 s (5 atoms, 1,024 k-points) to 63 s (20 atoms, 256 k-points) on 16 vCPUs, summing to 12 min.", "phonopy, phonon spectrum and thermal properties from given force constants (5 atoms): 1 s on 4 vCPUs (AMD EPYC).", "phonopy, phonon density of states from given force constants (5 atoms): 2 s on 4 vCPUs (AMD EPYC).", "Together these used 3.1 vCPU-hours."]}}